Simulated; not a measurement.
{"formula": "Ba4Ti3O10", "space_group": "Fmm2", "property": "spin–orbit splittings at the band edges", "method": {"name": "r²SCAN with spin–orbit coupling", "program": "dft", "known_error": "In our tests on 11 semiconductors with no atom heavier than tellurium, r²SCAN's split-off energies were typically 5% under the measured ones (in Carrier and Wei, arXiv:cond-mat/0403409), while its gaps are usually too narrow, and its spin splittings have had only one test against measurement (Sakano et al., arXiv:1205.3005)."}, "notes": ["The bands, and so the gap, were made self-consistent with spin–orbit coupling, with no atom moved.", "Coordinates of k are in the reciprocal axes of the conventional cell.", "The remaining notes are on the crystal's structure and ground state.", "The gap in r²SCAN is typically 20 to 30% too narrow, by our tests."], "structure": {"cell": {"a": 5.702, "b": 29.161, "c": 5.723}, "sites": [["Ba", "8c", 0, 0.0677, 0], ["Ba", "8c", 0, 0.2015, 0.0015], ["Ti", "4a", 0, 0, 0.4856], ["Ti", "8c", 0, 0.1374, 0.4878], ["O", "8c", 0, 0.068, 0.5159], ["O", "8c", 0, 0.2036, 0.5151], ["O", "8d", 0.244, 0, 0.2691], ["O", "16e", 0.2446, 0.1369, 0.2669]], "relaxed_in": "r²SCAN", "starting_structure": "a calculated one from the Materials Project"}, "values": {"r²SCAN_gap_without_the_coupling_eV": 2.73, "r²SCAN_gap_with_the_coupling_eV": 2.73, "valence_top_at": "zone-boundary point k = (1, 0, 0)", "conduction_bottom_at": "near k = (0.01, 1, 0)", "valence_spin_splitting_meV": 0, "valence_spin_splitting_coefficient_α_eV_Å": "under 0.05", "conduction_spin_splitting_meV": 1, "conduction_spin_splitting_coefficient_α_eV_Å": "under 0.05"}, "ground_state": {"method": "r²SCAN", "program": "dft", "energy_above_hull_meV_per_atom": 3, "magnetic_order": "none"}, "notes_on_the_results": {"notes": ["Without the coupling, neither edge is a threefold level that lies clear of the other bands, so no split-off energy is given.", "Spins at the valence edge: the band's two branches lie within 1 meV of each other. Near the zone-boundary point k = (1, 0, 0) they have no splitting that is linear in k, or one with a coefficient under 0.05 eV Å.", "Spins at the conduction edge: the band's two branches lie within 1 meV of each other. Near the zone-boundary point k = (0, 1, 0) they have no splitting that is linear in k, or one with a coefficient under 0.05 eV Å."]}, "run_times": {"this_property": ["r²SCAN+SOC single point with band energies (17 atoms, 40 k-points, with a search for the band edges): 3.2 min on 16 vCPUs (AMD EPYC)."]}}